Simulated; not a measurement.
{"formula": "Ti4MoSe4", "space_group": "I4/m", "property": "band gap", "method": {"name": "HSE06, without phonons or spin–orbit coupling", "program": "dft", "known_error": "In our tests HSE06 closed several narrow gaps, of up to 0.3 eV, and an optical one of 0.75 eV. A zero can also be false where the real crystal has a lower symmetry."}, "notes": ["The calculation keeps the crystal's symmetry, so it could miss a gap that needs orbitals or charges to order, or atoms to pair."], "structure": {"cell": {"a": 9.635, "c": 3.483}, "sites": [["Ti", "8h", 0.3098, 0.379, 0], ["Mo", "2a", 0, 0, 0], ["Se", "8h", 0.0604, 0.2752, 0]], "relaxed_in": "r²SCAN", "starting_structure": "a calculated one, made by putting other elements into a structure from the Materials Project or the Crystallography Open Database and relaxing it with the learned potential PET-OMat"}, "values": {"band_gap_eV": 0.0}, "ground_state": {"method": "r²SCAN", "program": "dft", "energy_above_hull_meV_per_atom": 20, "band_gap_eV": 0.0, "magnetic_order": "none"}, "run_times": {"this_property": ["HSE06 single point with band energies (9 atoms, 162 k-points, bands at 7 k-points): 3.9 min on 16 vCPUs (AMD EPYC).", "HSE06 single point (9 atoms, 162 k-points): 40 s on 16 vCPUs (AMD EPYC).", "Together these used 73 vCPU-minutes."]}}